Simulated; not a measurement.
{"formula": "SrPd3", "space_group": "R-3m", "property": "optical response and colour of a metal", "method": {"name": "r²SCAN", "program": "dft", "known_error": "In our tests on 21 metals, its reflectance near 633 nm missed the measured one by 4 percentage points in the median, but by 19 to 28 in copper, TiN and AuAl₂, and in an earlier test by 38 in VN."}, "notes": ["The spectrum is that of independent particles, without local fields or spin–orbit coupling. The free electrons' damping isn't calculated, but taken as 0.1 eV. The transitions between bands are smeared by 0.1 eV, and their lifetimes, which would smooth peaks and dips, are left out.", "A reflectance is a flat surface's at normal incidence, and the colour is that of its mirror reflection in daylight. They and ε are means over polarisations. The film is free-standing and has that mean ε, and the sunlight is AM1.5G. The sphere is far smaller than the wavelength, and a value for a range is a mean over photon energy.", "The lowest plasmon is taken as the first energy at which ε₁ rises through zero with an ε₂ under 2, or under 5 if that zero is sharp. The strongest peak of energy loss can lie far higher. Over 8 eV ε₁ often grazes zero, so the plasmon can be many eV wide, and another zero could have counted. Its energy hasn't been tested against measurement."], "values": {"unscreened_plasma_energy_of_free_electrons_eV": 2.85, "least_unscreened_plasma_energy_over_polarisations_eV": 2.18, "polarisation_of_plasmon_and_onset": "across c", "lowest_plasmon_eV": 8.71, "interband_onset_eV": null, "reflectance_percent": {"450 nm": 51, "550 nm": 57, "633 nm": 56, "650 nm": 56}, "permittivity_at_633_nm": {"ε1": -3.5, "ε2": 20}, "interband_ε2": {"0.5 eV": 47, "0.75 eV": 34, "1 eV": 41, "1.25 eV": 32, "1.5 eV": 25, "2 eV": 19, "3 eV": 9.7, "5 eV": 4.9}, "plasmonic_quality_−ε1/ε2_at_633_nm": 0.18, "colour_CIELAB": {"L*": 80, "a*": -1, "b*": 5, "C*": 6}, "sunlight_absorbed_by_an_opaque_piece_percent": 42, "daylight_through_a_10_nm_film_percent": 27, "width_of_hyperbolic_range_eV": 0.0, "absorption_of_a_small_sphere_in_water_um2_per_um3": {"400 to 700 nm": 20, "700 to 1350 nm": 5.5}, "mean_interband_ε2_from_800_to_2500_nm": 34}, "structure": {"cell": {"a": 5.461, "c": 26.957}, "sites": [["Sr", "3a", 0, 0, 0], ["Sr", "6c", 0, 0, 0.1397], ["Pd", "3b", 0, 0, 0.5], ["Pd", "6c", 0, 0, 0.3326], ["Pd", "18h", 0.1662, 0.8338, 0.2502]], "relaxed_in": "r²SCAN", "starting_structure": "a calculated one from the Alexandria database"}, "ground_state": {"method": "r²SCAN", "program": "dft", "energy_above_hull_meV_per_atom": 0, "magnetic_order": "none"}, "notes_on_the_results": {"notes": ["The free electrons' plasma energy is 2.85 eV (3.1 across c and 2.2 along c). The plasmon is given for light polarised across c, where the crystal conducts best. That polarisation's ε₁ first rises through zero at 0.67 eV, but with an ε₂ of 37 that is too damped to count as a plasmon. The lowest zero that is sharp, or has little loss, is the plasmon at 8.71 eV. By axis, the lowest plasmons are: none under 8 eV (a zero at 0.67 eV is too damped) across c and 7.50 eV (a zero at 0.27 eV is too damped) along c.", "For light polarised across c, the ε₂ of the transitions between bands is already over 1 at 0.3 eV, the lowest energy that is looked at, so no onset is given. A clear window, in which it stays under 1 just above the plasmon, is looked for only where the plasmon lies under 5 eV.", "At 633 nm, by axis, ε is −1.1 + 18i across c and −8.2 + 24i along c. Depending on the polarisation, it reflects 53% across c and 64% along c, a contrast of 11 points.", "The absorption of a small sphere of it in water has no strong, clear peak between 0.5 and 5 eV, but rises to 88 μm² per μm³ by 5 eV. The sphere's plasmon needs ε₁ near −3.5 and a small ε₂.", "From 0.91 eV to 1.38 eV, ε₁ is negative for one polarisation and positive for another, and that is the widest of several such stretches. But to count as hyperbolic it has to be larger in size than ε₂ in both, and no such range is 0.05 eV wide. Within that stretch it comes nearest at 1.18 eV, where ε is −13 + 29i across c and 19 + 42i along c."]}, "run_times": {"this_property": ["r²SCAN single point with independent-particle optics (12 atoms, 256 k-points, 225 bands, k·p interpolation between the k-points): 2.5 min on 4 vCPUs (AMD EPYC)."]}}